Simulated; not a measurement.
{"formula": "Ta2Ir2InSb", "space_group": "I-42d", "property": "dielectric response", "method": {"name": "r²SCAN perturbation theory, at 0 K", "program": "dft"}, "notes": ["In our tests on crystals that have gaps under 1.5 eV and no Pb or Bi, the electronic permittivity was up to 40% off.", "The indices and the reflectance, at normal incidence, hold well below the gap and above the vibrations, and the polarisability is by Clausius and Mossotti's relation. A single permittivity is a mean over directions, and the single index and the reflectance follow from the mean electronic permittivity. The principal indices are listed lowest first, and the birefringence is their spread.", "Tensors have x along a and y in the plane of a and b, and a Born tensor is that of the atom at its site's listed position, with a row for each direction of the field.", "The listed frequencies are harmonic, at Γ and transverse, with each degenerate set given once. Stability away from Γ wasn't calculated.", "The static permittivity is for a cell that keeps its shape, so it leaves out any part from a piezoelectric strain.", "The values leave out spin–orbit coupling.", "The remaining notes are on the crystal's structure and ground state.", "In an intermetallic compound, boride, carbide or silicide of a transition metal, the gap in r²SCAN can be too wide as well as too narrow."], "caution": "Some of these results are doubtful; see the notes after them.", "values": {"static_permittivity": 25.7, "electronic_permittivity": 17.2, "ionic_permittivity": 8.52, "refractive_index": 4.15, "principal_refractive_indices": [4.139, 4.151, 4.151], "birefringence": 0.012, "reflectance_below_the_gap": 0.374, "electronic_polarisability_Å3_per_formula_unit": 23.9, "static_permittivity_tensor": [[25.9, 0, 0], [0, 25.9, 0], [0, 0, 25.4]], "electronic_permittivity_tensor": [[17.2, 0, 0], [0, 17.2, 0], [0, 0, 17.1]], "born_charges_e": [{"site": "Ta", "mean": 4.26, "tensor": [[4.48, 0.28, 0], [0.39, 4.1, 0], [0, 0, 4.21]]}, {"site": "Ir", "mean": -6.11, "tensor": [[-6.13, 0, 0], [0, -6.12, -0.02], [0, -0.3, -6.09]]}, {"site": "In", "mean": 1.43, "tensor": [[1.45, 0.08, 0], [-0.08, 1.45, 0], [0, 0, 1.39]]}, {"site": "Sb", "mean": 2.27, "tensor": [[2.22, -0.15, 0], [0.15, 2.22, 0], [0, 0, 2.37]]}], "infrared_active_frequencies_cm-1": [97, 99, 117, 126, 131, 140, 158, 159, 191, 194, 201, 205, 212, 214], "permittivity_that_each_adds": [0.01, 0.03, 0.08, 0.07, 0.0, 0.01, 2.66, 1.19, 2.37, 1.15, 0.22, 0.34, 0.39, 0.0], "other_optical_frequencies_cm-1": [114, 130, 149, 150, 151, 152, 182, 200, 209], "highest_polar_longitudinal_frequency_cm-1": 228}, "structure": {"cell": {"a": 6.189, "c": 12.402}, "sites": [["Ta", "8c", 0, 0, 0.2462], ["Ir", "8d", 0.2588, 0.25, 0.125], ["In", "4a", 0, 0, 0], ["Sb", "4b", 0, 0, 0.5]], "relaxed_in": "r²SCAN", "starting_structure": "a calculated one from the Open Quantum Materials Database"}, "ground_state": {"method": "r²SCAN", "program": "dft", "energy_above_hull_meV_per_atom": 0, "magnetic_order": "none"}, "notes_on_the_results": {"notes": ["The k-mesh may be coarse for the vibrations. It wasn't refined further, since a small error in their forces would change the static permittivity by under 4%.", "The least direct gap is only 0.96 eV in r²SCAN, whose gaps are usually too narrow, so the electronic permittivity and the figures that grow with it may be too large. In our tests r²SCAN's ε∞ was 7% above measurement in GaAs, but 29% in Cu₂O, whose band edge has d states.", "Of the 8.52 that the ions add to the mean permittivity, 2.66 comes from the vibration at 158 cm⁻¹ (kinetic energy 62% Ta, 16% Ir and 14% In), 2.37 from that at 191 cm⁻¹ (48% In and 36% Ir) and 1.19 from that at 159 cm⁻¹ (59% Ta, 19% In and 17% Ir). The polar vibrations' mean frequency, weighted by what each adds and taken over inverse squares, is 173 cm⁻¹.", "The lowest optical vibration's kinetic energy is 52% Ir, 28% Sb and 12% Ta, and the highest one's 59% Sb, 22% Ta and 17% Ir."], "on_the_method": {"known_error": "In our tests against measurements, in r²SCAN, electronic permittivities over 5, in transition metals' compounds, were typically 16% too high (12 crystals), and static ones from 20 to 40 were 16% off (20, mostly measured at room temperature)."}}, "run_times": {"this_property": ["r²SCAN DFPT Γ-point phonons, permittivity and Born charges with their ground state (12 atoms, 5×5×5 k-mesh, further k-points of its own for the field's response): 2.5 min on 16 vCPUs (Intel Xeon)."]}}